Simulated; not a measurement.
{"formula": "BiCl3", "space_group": "Pnma", "property": "refractive index and optical absorption", "method": {"name": "r²SCAN+rVV10 by independent particles, moved to HSE06's gap, without excitons, local fields, phonons or spin–orbit coupling", "program": "dft", "known_error": "In our tests on 54 crystals with direct gaps over 1.2 eV, it missed the refractive index measured below the gap by 3% on average, while Abbe numbers were about a quarter too high, and absorption near the edge was often only half the measured."}, "notes": ["If p, d or f levels of Bi form a band edge, spin–orbit coupling mixes them, which can brighten a weak or forbidden transition, though not one that parity forbids.", "The onsets share the error of HSE06's gap. In our tests on 56 compounds of Tl, Pb or Bi, HSE06 without spin–orbit coupling missed the measured gap by 0.5 eV on average, and was usually too wide.", "The remaining notes are on the crystal's structure and ground state.", "A measured crystal that otherwise matches it is reported with a distortion to a lower symmetry, which the calculated one lacks.", "A real form can lie above another if it is made at high pressure or temperature. DFT can also misrank two forms, as r²SCAN puts rutile above anatase, and hcp Co above bcc.", "Without spin–orbit coupling, the gap in r²SCAN+rVV10 of a compound of Pb, Bi or Po can be far wider than the real one, as it is in PbTe and Bi₂Te₃.", "With spin–orbit coupling a gap in r²SCAN+rVV10 is usually too narrow, so it needn't be nearer the real one than the gap without."], "caution": "Some of these results are doubtful; see the notes after them.", "values": {"refractive_index_at_long_wavelengths": 2.19, "electronic_permittivity": 4.81, "refractive_index_at_589_nm": 2.28, "refractive_index_at_589_nm_by_polarisation": {"along a": 2.29, "along b": 2.32, "along c": 2.24}, "birefringence_at_long_wavelengths": 0.073, "birefringence_at_589_nm": 0.087, "abbe_number": 18, "onset_of_direct_absorption_at_1_per_μm_eV": 4.47, "onset_above_band_gap_eV": 0.18, "onset_of_direct_absorption_at_10_per_μm_eV": 4.6, "direct_absorption_at_589_nm_per_μm": 0, "efficiency_of_an_ideal_solar_cell_0.5_μm_thick_by_direct_absorption_percent": 0.0}, "structure": {"cell": {"a": 7.525, "b": 8.826, "c": 6.256}, "sites": [["Bi", "4c", 0.07, 0.25, 0.0145], ["Cl", "4c", 0.4545, 0.25, 0.8638], ["Cl", "8d", 0.1757, 0.5619, 0.8569]], "relaxed_in": "r²SCAN+rVV10", "starting_structure": "a measured one from the Crystallography Open Database"}, "ground_state": {"method": "r²SCAN+rVV10", "program": "dft", "energy_above_hull_meV_per_atom": 10, "magnetic_order": "none"}, "notes_on_the_results": {"notes": ["Every transition is moved up by 0.63 eV, which makes the least direct gap 4.46 eV, as in HSE06. The band gap in HSE06 is 4.29 eV, and without phonons nothing is absorbed between the two.", "The transition across r²SCAN+rVV10's least direct gap, at Γ, is weak: its Kane energy 2|p|²/m is 0.39 eV, as a mean over polarisations (0.00 along a, 1.2 along b and 0.00 along c). That is summed over the 2 transitions within about 0.03 eV of the lowest. The first transition at that point whose mean Kane energy is 1 eV or more lies 0.11 eV higher.", "The polarisations' onsets lie close together: their spread, from where one reaches 1 per μm to where all do, is 0.03 eV.", "Up to 11 eV, the mean ε₂, smoothed by 0.1 eV, has a peak of 9.7 at 5.5 eV.", "Spin–orbit coupling, which is left out, narrows the least direct gap by 0.79 eV, and may move the onsets by as much.", "The remaining notes are on the crystal's structure and ground state.", "Its volume ends 6% smaller than in the measured structure from which it began, which is beyond the usual error.", "The crystal's relaxation began in space group Pna2_1 with 16 atoms in the primitive cell, and ended within 0.03 Å of the higher symmetry of space group Pnma.", "The crystal lies 10 meV per atom above another structure of this formula, one from our own calculations in space group Cmc2_1."]}, "run_times": {"this_property": ["HSE06 single point with band energies (16 atoms, 3×3×3 k-mesh, bands at 12 k-points): 27 s on 16 vCPUs (AMD EPYC).", "r²SCAN+rVV10 single point with independent-particle optics (16 atoms, 48 k-points, 24-point k-mesh for the optics, 148 bands, k·p interpolation between the k-points): 83 s on 4 vCPUs (Intel Xeon).", "r²SCAN+rVV10 single point with independent-particle optics (16 atoms, 48 k-points, 1 k-point for the optics, 38 empty bands): 48 s on 4 vCPUs (Intel Xeon).", "Together these used 16 vCPU-minutes."]}}